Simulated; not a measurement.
{"formula": "AgPd3Cl8", "space_group": "C2/m", "property": "refractive index and optical absorption", "method": {"name": "r²SCAN+rVV10 by independent particles, moved to HSE06's gap, without excitons, local fields, phonons or spin–orbit coupling", "program": "dft", "known_error": "We have no test on magnets, and in our tests on 54 other crystals with direct gaps over 1.2 eV, it missed the refractive index measured below the gap by 3% on average."}, "notes": ["The onsets share the error of HSE06's gap. We have no test on such magnets, and in our tests on 44 magnetic insulators of 3d metals HSE06 missed the measured gap by 0.7 eV on average.", "The remaining notes are on the crystal's structure and ground state.", "Without a U, the gap in r²SCAN+rVV10 of a compound with moments on an open d shell can be several times too narrow.", "r²SCAN+rVV10 can choose the wrong magnetic order, or give one to a crystal that really has none."], "caution": "Some of these results are doubtful; see the notes after them.", "values": {"refractive_index_at_long_wavelengths": 2.36, "electronic_permittivity": 5.77, "refractive_index_at_589_nm": 1.62, "refractive_index_at_589_nm_by_polarisation": {"along b": 1.05, "at 22° from a": 1.72, "at 47° from c": 2.04}, "birefringence_at_long_wavelengths": 1.1, "birefringence_at_589_nm": 0.988, "abbe_number": null, "onset_of_direct_absorption_at_1_per_μm_eV": 1.67, "onset_above_band_gap_eV": 0.26, "onset_of_direct_absorption_at_10_per_μm_eV": 1.75, "direct_absorption_at_589_nm_per_μm": 25, "efficiency_of_an_ideal_solar_cell_0.5_μm_thick_by_direct_absorption_percent": 25.9}, "structure": {"cell": {"a": 13.595, "b": 6.821, "c": 6.635, "beta": 114.78}, "sites": [["Ag", "2a", 0, 0, 0], ["Pd", "2b", 0, 0.5, 0], ["Pd", "4e", 0.25, 0.25, 0], ["Cl", "4i", 0.2671, 0, 0.2499], ["Cl", "4i", 0.2062, 0, 0.739], ["Cl", "8j", -0.0349, 0.2643, 0.7301]], "relaxed_in": "r²SCAN+rVV10", "starting_structure": "a calculated one from the Alexandria database"}, "ground_state": {"method": "r²SCAN+rVV10", "program": "dft", "energy_above_hull_meV_per_atom": 56, "magnetic_order": "antiferromagnetic"}, "notes_on_the_results": {"notes": ["Every transition is moved up by 1.21 eV, which makes the least direct gap 1.52 eV, as in HSE06. The band gap in HSE06 is 1.41 eV, and without phonons nothing is absorbed between the two.", "The transition across r²SCAN+rVV10's least direct gap is forbidden or nearly so: its Kane energy 2|p|²/m is under 0.01 eV. No transition at that point up to 3.0 eV higher has a mean Kane energy of 1 eV.", "Some polarisation reaches 1 per μm at 1.53 eV, and at 1.73 eV all of them do, a spread of 0.20 eV. The first polarisation lies nearly perpendicular to the ab plane and the last at 21° from a, 77° apart. In between, the strongest absorption falls back to 1.2 per μm, at 1.61 eV.", "Up to 9 eV, the mean ε₂, smoothed by 0.1 eV, has peaks of 9.0 at 1.9 eV, 3.3 at 3.6 eV, 7.2 at 5.1 eV and 3.4 at 7.9 eV.", "Light of 589 nm lies above the direct gap, so the index there is the real part of a complex one, which we haven't tested and which can change fast with the wavelength. The mean index doesn't rise from 656 nm to 486, where it is 2.87 and 2.06, so it has no Abbe number.", "The mean indices, the absorption, its onsets and the efficiency are from n and k averaged over the three principal polarisations, whose permittivities are the eigenvalues of the complex tensor. The electronic permittivity is the mean of those eigenvalues in the static limit, and so needn't be the mean index squared. At 589 nm the three polarisations have indices of 1.05, 1.80 and 2.01, and coefficients 4πk/λ of 60, 1.7 and 14 per μm. The principal polarisations aren't all linear here, so their indices differ from those of linear ones, which give the birefringence. The onsets that are given for single polarisations are for linear ones, which needn't be these. Where the polarisations differ much, a real film or powder can be far from their mean, depending on its grains' size and orientation. For the first polarisation, ε₁ is negative, and a flat face would reflect 65% of the light, so the coefficient says how fast light dies away inside the crystal, and not how much of a beam is absorbed. Strong transitions at lower photon energies push at least one polarisation's ε₁ near or below zero there. Local fields and those transitions' lifetimes would move and weaken that resonance, so the values at this wavelength are only rough.", "Sunlight (AM1.5G) offers 32.5 mA/cm² above the band gap of 1.41 eV, of which a film 500 nm thick on a mirror, with no reflection at its front, absorbs 25.5 by direct transitions. With only the radiative loss of a perfect absorber with that gap, a film's efficiency would be 25.9%. That is as uncertain as the absorption near the edge.", "The shift exceeds the gap that it corrects, so the strength of the absorption near the edge is uncertain. Where that absorption is strong, the index is uncertain too, even at long wavelengths. In a magnet one shift for all transitions is crude, and those within an ion's own shell, which colour many such crystals, are missing. Local fields would lower the index and the absorption most for light polarised perpendicular to its chains.", "The remaining notes are on the crystal's structure and ground state.", "The crystal's relaxation moved far from the starting structure."]}, "run_times": {"this_property": ["HSE06 single point with band energies (24 atoms, 18 k-points, bands at 8 k-points, spin-polarised): 96 s on 32 vCPUs (Intel Xeon).", "r²SCAN+rVV10 single point with independent-particle optics (24 atoms, 72 k-points, 263 bands, k·p interpolation between the k-points, spin-polarised): 4.3 min on 16 vCPUs (Intel Xeon).", "r²SCAN+rVV10 single point with independent-particle optics (24 atoms, 72 k-points, 1 k-point for the optics, 60 empty bands, spin-polarised): 96 s on 16 vCPUs (Intel Xeon).", "Together these used 2.4 vCPU-hours."]}}